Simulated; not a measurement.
{"formula": "YCo4Sb2", "space_group": "P4_2/mnm", "property": "plasma frequency and Fermi velocity", "method": {"name": "r²SCAN", "program": "The DFT code and BoltzTraP2 26.3.1", "known_error": "In our tests on 28 metals, its plasma frequencies missed the measured ones by 13% in the median and were mostly too high, most of all in the magnets Fe and FeSn, at 1.7 and 2.6 times the measured."}, "notes": ["BoltzTraP2 interpolated the bands from 588 irreducible k-points. The sums over the Fermi surface are at 300 K, without spin–orbit coupling. The plasma frequency is Drude's, unscreened. All electrons are taken to have one mean free path λ, which isn't calculated. Correlations that make electrons heavier are left out.", "These are the figures of the magnetic order that is given, and can change much with that order.", "The remaining notes are on the crystal's structure and ground state.", "r²SCAN puts the magnetic metals Cr, Fe and Co too low in energy beside many of their compounds, so one that has been made can seem unstable, most of all where that element is among its competing phases.", "r²SCAN can give a metal moments that are too large, or that the real one lacks, and can choose the wrong order."], "values": {"plasma_frequency_eV": 2.46, "rms_fermi_velocity_1e5_m_per_s": 2.84, "resistivity_times_mean_free_path_1e-16_ohm_m2": 30.3, "lowest_plasma_frequency_eV": 1.73, "highest_plasma_frequency_eV": 3.5, "resistivity_times_mean_free_path_along_best_axis_1e-16_ohm_m2": 15.6, "resistivity_times_mean_free_path_along_worst_axis_1e-16_ohm_m2": 57.1, "spin_polarisation_of_current_percent": 57}, "structure": {"cell": {"a": 7.571, "c": 4.053}, "sites": [["Y", "2a", 0, 0, 0], ["Co", "8i", 0.1317, 0.587, 0], ["Sb", "4f", 0.2835, 0.2835, 0]], "relaxed_in": "r²SCAN", "starting_structure": "a guess, made by putting other elements into a known structure and scaling its cell"}, "ground_state": {"method": "r²SCAN", "program": "dft", "energy_above_hull_meV_per_atom": 227, "magnetic_order": "ferromagnetic"}, "notes_on_the_results": {"notes": ["The plasma frequency is 1.73 eV in the ab plane and 3.50 along c, with a root mean square of 2.46.", "The resistivity times λ is 57.1 × 10⁻¹⁶ Ω m² in the ab plane and 15.6 along c, with a harmonic mean of 30.3.", "The mean plasma frequency is 2.19 eV for the majority spin and 1.14 eV for the minority spin, which add in squares. In these sums the two spins have 0.12 and 0.36 states per eV and atom, with root-mean-square velocities of 5.00 and 1.52 × 10⁵ m/s. With one relaxation time, the current's spin polarisation is 57%, in favour of the majority spin."]}, "run_times": {"this_property": ["r²SCAN single point with band energies, 8 runs (14 atoms, 384 k-points, spin-polarised): from 34 s (bands at 46 k-points) to 1.9 min (bands at 320 k-points) on 16 vCPUs (Intel Xeon), summing to 9.9 min.", "BoltzTraP2, band interpolation and Boltzmann transport, 4 runs (14 atoms, 16 bands): from 6 s (100 irreducible k-points) to 8 s (588 irreducible k-points) on 4 vCPUs (AMD EPYC), summing to 28 s.", "Together these used 2.7 vCPU-hours."]}}